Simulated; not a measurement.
{"formula": "ScFeCoB2", "space_group": "I-4m2", "property": "plasma frequency and Fermi velocity", "method": {"name": "r²SCAN", "program": "The DFT code and BoltzTraP2 26.3.1", "known_error": "In our tests on 28 metals, its plasma frequencies missed the measured ones by 13% in the median and were mostly too high, most of all in the magnets Fe and FeSn, at 1.7 and 2.6 times the measured."}, "notes": ["BoltzTraP2 interpolated the bands from 338 irreducible k-points. The sums over the Fermi surface are at 300 K, without spin–orbit coupling. The plasma frequency is Drude's, unscreened. All electrons are taken to have one mean free path λ, which isn't calculated. Correlations that make electrons heavier are left out.", "These are the figures of the magnetic order that is given, and can change much with that order.", "The remaining notes are on the crystal's structure and ground state.", "r²SCAN puts the magnetic metals Cr, Fe and Co too low in energy beside many of their compounds, so one that has been made can seem unstable, most of all where that element is among its competing phases.", "r²SCAN can give a metal moments that are too large, or that the real one lacks, and can choose the wrong order."], "structure": {"cell": {"a": 3.392, "c": 8.93}, "sites": [["Sc", "2a", 0, 0, 0], ["Fe", "2c", 0, 0.5, 0.25], ["Co", "2d", 0, 0.5, 0.75], ["B", "4e", 0, 0, 0.3956]], "relaxed_in": "r²SCAN", "starting_structure": "a calculated one from the Open Quantum Materials Database"}, "values": {"plasma_frequency_eV": 4.11, "rms_fermi_velocity_1e5_m_per_s": 4.21, "resistivity_times_mean_free_path_1e-16_ohm_m2": 13.5, "lowest_plasma_frequency_eV": 3.89, "highest_plasma_frequency_eV": 4.51, "resistivity_times_mean_free_path_along_best_axis_1e-16_ohm_m2": 12.7, "resistivity_times_mean_free_path_along_worst_axis_1e-16_ohm_m2": 13.9, "spin_polarisation_of_current_percent": 47}, "ground_state": {"method": "r²SCAN", "program": "dft", "energy_above_hull_meV_per_atom": 138, "magnetic_order": "ferromagnetic"}, "notes_on_the_results": {"notes": ["The plasma frequency is 3.89 eV in the ab plane and 4.51 along c, with a root mean square of 4.11.", "The resistivity times λ is 13.9 × 10⁻¹⁶ Ω m² in the ab plane and 12.7 along c, with a harmonic mean of 13.5.", "The mean plasma frequency is 3.51 eV for the majority spin and 2.12 eV for the minority spin, which add in squares. In these sums the two spins have 0.21 and 0.16 states per eV and atom, with root-mean-square velocities of 4.81 and 3.28 × 10⁵ m/s. With one relaxation time, the current's spin polarisation is 47%, in favour of the majority spin."]}, "run_times": {"this_property": ["r²SCAN single point with band energies (5 atoms, 1,728 k-points, bands at 153 k-points, spin-polarised): 26 s on 4 vCPUs (AMD EPYC).", "r²SCAN single point with band energies, 2 runs (5 atoms, 1,728 k-points, spin-polarised): 13 s (bands at 338 k-points) and 13 s (bands at 320 k-points) on 16 vCPUs (AMD EPYC).", "BoltzTraP2, band interpolation and Boltzmann transport, 2 runs (5 atoms, 10 bands): 7 s (153 irreducible k-points) and 14 s (338 irreducible k-points) on 4 vCPUs (AMD EPYC).", "Together these used 10 vCPU-minutes."]}}